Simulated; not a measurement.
{"formula": "NaSr2ReO6", "space_group": "P2_1/c", "property": "spin–orbit splittings at the band edges", "method": {"name": "r²SCAN with spin–orbit coupling", "program": "dft", "known_error": "In our tests on 11 semiconductors with no atom heavier than tellurium, r²SCAN's split-off energies were typically 5% under the measured ones (in Carrier and Wei, arXiv:cond-mat/0403409), while its gaps are usually too narrow, and its spin splittings have had only one test against measurement (Sakano et al., arXiv:1205.3005)."}, "notes": ["The bands, and so the gap, were made self-consistent with spin–orbit coupling, with no atom moved.", "The crystal has an inversion, which with time reversal keeps every level twofold, so no band's spins are split.", "Coordinates of k are in the reciprocal axes of the conventional cell.", "The remaining notes are on the crystal's structure and ground state.", "The gap in r²SCAN is typically 20 to 30% too narrow, by our tests."], "caution": "The crystal's structure or ground state is in some doubt; see the notes after the results.", "structure": {"cell": {"a": 5.687, "b": 5.869, "c": 9.858, "beta": 125.03}, "sites": [["Na", "2a", 0, 0, 0], ["Sr", "4e", 0.237, 0.0515, 0.7478], ["Re", "2d", 0.5, 0, 0.5], ["O", "4e", 0.1938, 0.1793, 0.4618], ["O", "4e", 0.2777, 0.7357, 0.4523], ["O", "4e", 0.3582, 0.0277, 0.276]], "relaxed_in": "r²SCAN", "starting_structure": "a calculated one from the Alexandria database"}, "values": {"r²SCAN_gap_without_the_coupling_eV": 2.61, "r²SCAN_gap_with_the_coupling_eV": 2.55, "valence_top_at": "near k = (0, 0.46, 0)", "conduction_bottom_at": "Γ", "valence_spin_splitting_meV": 0, "valence_spin_splitting_coefficient_α_eV_Å": 0, "conduction_spin_splitting_meV": 0, "conduction_spin_splitting_coefficient_α_eV_Å": 0}, "ground_state": {"method": "r²SCAN", "program": "dft", "energy_above_hull_meV_per_atom": 0, "magnetic_order": "none"}, "notes_on_the_results": {"notes": ["Without the coupling, neither edge is a threefold level that lies clear of the other bands, so no split-off energy is given.", "The remaining notes are on the crystal's structure and ground state.", "Learned potentials relaxed some other structures of this formula and put them higher, and DFT didn't calculate them, so one may still be lower."]}, "run_times": {"this_property": ["r²SCAN+SOC single point with band energies (20 atoms, 36 k-points, with a search for the band edges over many further k-points): 15 s on 16 vCPUs (Intel Xeon)."]}}